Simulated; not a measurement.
{"series": "Responses to fields and strains: HfO2 with 2n Al on cation sites, n Ti on cation sites and n anion vacancies, in a cell of 32 formula units, stress-free", "what_changes": "the number n", "about": "These values are gathered from the members' own records, and the series may have further members that aren't given here. A pair of members is compared in the methods that have both. The methods disagree on it if two put it in opposite orders, each by more than any stated margin, and it's otherwise too close to tell if one is within that margin. Signs are counted likewise. A percentage is null where the mean size is within the margin. Agreement between methods doesn't show that they're right.", "quantities": [{"quantity": "the polar phase's mean static permittivity", "methods_and_checks": ["DFT, for one domain at 0 K, from structures that the learned potential PET-MAD proposed. Each functional has its own relaxations. Against measurements, the static permittivity of stress-free cells in r²SCAN+rVV10 had errors of −31 to +145% (8 values) in HfO2 and its alloys and −11 to +27% (6 values) in ZrO2 and its alloys."], "members": [{"member": "n = 0 (Hf32O64)", "r²SCAN+rVV10": 20.9, "r²SCAN": 21.6, "PBEsol": 22.3, "LDA": 21.1, "HSE06": 20.8}, {"member": "n = 1 (Hf29Al2TiO63)", "r²SCAN+rVV10": 24.0, "r²SCAN": 25.0, "PBEsol": 24.8, "LDA": 23.7, "HSE06": 24.3}, {"member": "n = 2 (Hf26Al4Ti2O62)", "note": "In r²SCAN+rVV10, r²SCAN, PBEsol and HSE06 the polar cell lies 25 to 32% of the way from the pure phase to the tetragonal phase, so its piezoelectric constants can be far from an undistorted one's.", "r²SCAN+rVV10": 26.8, "r²SCAN": 28.4, "PBEsol": 27.9, "LDA": 27.1, "HSE06": 30.3}], "agreement": {"margin": 0.3, "all methods": {"on_each_member's_sign": {"agree": 3, "disagree": 0}, "on_each_pair's_order": {"agree": 3, "disagree": 0}}, "r²SCAN against r²SCAN+rVV10": {"on_each_member's_sign": {"agree": 3, "disagree": 0}, "on_each_pair's_order": {"agree": 3, "disagree": 0}, "mean_difference": 1.1, "mean_absolute_difference_as_percent_of_the_mean_size": 4.6, "mean_absolute_difference_in_changes_between_members_as_percent_of_their_mean_size": 15.3}, "PBEsol against r²SCAN+rVV10": {"on_each_member's_sign": {"agree": 3, "disagree": 0}, "on_each_pair's_order": {"agree": 3, "disagree": 0}, "mean_difference": 1.1, "mean_absolute_difference_as_percent_of_the_mean_size": 4.6, "mean_absolute_difference_in_changes_between_members_as_percent_of_their_mean_size": 10.2}, "LDA against r²SCAN+rVV10": {"on_each_member's_sign": {"agree": 3, "disagree": 0}, "on_each_pair's_order": {"agree": 3, "disagree": 0}, "mean_difference": 0.0667, "mean_absolute_difference_as_percent_of_the_mean_size": 1.1, "mean_absolute_difference_in_changes_between_members_as_percent_of_their_mean_size": 10.2}, "HSE06 against r²SCAN+rVV10": {"on_each_member's_sign": {"agree": 3, "disagree": 0}, "on_each_pair's_order": {"agree": 3, "disagree": 0}, "mean_difference": 1.23, "mean_absolute_difference_as_percent_of_the_mean_size": 5.4, "mean_absolute_difference_in_changes_between_members_as_percent_of_their_mean_size": 61.0}}}, {"quantity": "the polar phase's e33, in C/m²", "methods_and_checks": ["DFT, for one domain at 0 K, from structures that the learned potential PET-MAD proposed. Each functional has its own relaxations. Signs are for an axis along the polarisation, as counted from the fluorite structure. This quantity wasn't checked against measurements in HfO2 or ZrO2."], "members": [{"member": "n = 0 (Hf32O64)", "r²SCAN+rVV10": -1.4, "r²SCAN": -1.27, "PBEsol": -1.34, "LDA": -1.47, "HSE06": -1.3}, {"member": "n = 1 (Hf29Al2TiO63)", "r²SCAN+rVV10": -1.59, "r²SCAN": -1.7, "PBEsol": -1.42, "LDA": -1.52, "HSE06": -1.58}, {"member": "n = 2 (Hf26Al4Ti2O62)", "note": "In r²SCAN+rVV10, r²SCAN, PBEsol and HSE06 the polar cell lies 25 to 32% of the way from the pure phase to the tetragonal phase, so its piezoelectric constants can be far from an undistorted one's.", "r²SCAN": -2.09, "PBEsol": -2.31, "LDA": -2.84, "HSE06": -2.16}]}, {"quantity": "the polar phase's d33 with its plane clamped, in pm/V", "methods_and_checks": ["DFT, for one domain at 0 K, from structures that the learned potential PET-MAD proposed. Each functional has its own relaxations. Signs are for an axis along the polarisation, as counted from the fluorite structure. This quantity wasn't checked against measurements in HfO2 or ZrO2."], "members": [{"member": "n = 0 (Hf32O64)", "r²SCAN+rVV10": -3.42, "r²SCAN": -3.1, "PBEsol": -3.42, "LDA": -3.64, "HSE06": -3.11}, {"member": "n = 1 (Hf29Al2TiO63)", "note": "Its own record lists a doubt. The polar phase's softest strain has a modulus of 53 GPa in r²SCAN+rVV10, 36 GPa in r²SCAN, 56 GPa in PBEsol, 63 GPa in LDA and 38 GPa in HSE06, so the constants d that involve it are uncertain.", "r²SCAN+rVV10": -3.95, "r²SCAN": -4.65, "PBEsol": -3.65, "LDA": -3.73, "HSE06": -4.05}, {"member": "n = 2 (Hf26Al4Ti2O62)", "note": "In r²SCAN+rVV10, r²SCAN, PBEsol and HSE06 the polar cell lies 25 to 32% of the way from the pure phase to the tetragonal phase, so its piezoelectric constants can be far from an undistorted one's. The polar phase's softest strain has a modulus of 35 GPa in r²SCAN+rVV10, 24 GPa in r²SCAN, 32 GPa in PBEsol, 44 GPa in LDA and 15 GPa in HSE06, so the constants d that involve it are uncertain.", "r²SCAN": -5.84, "PBEsol": -6.96, "LDA": -8.65, "HSE06": -5.6}]}, {"quantity": "the tetragonal phase's mean static permittivity", "methods_and_checks": ["DFT, for one domain at 0 K, from structures that the learned potential PET-MAD proposed. Each functional has its own relaxations. Against measurements, the static permittivity of stress-free cells in r²SCAN+rVV10 had errors of −31 to +145% (8 values) in HfO2 and its alloys and −11 to +27% (6 values) in ZrO2 and its alloys."], "members": [{"member": "n = 0 (Hf32O64)", "r²SCAN+rVV10": 79.6, "r²SCAN": 122.1, "PBEsol": 85.4, "LDA": 56.2, "HSE06": 81.3}, {"member": "n = 1 (Hf29Al2TiO63)", "note": "In every method the tetragonal cell has distorted with the cell's own period, and only 39% of the Hf and Zr that could have eight bonds keep them. That can halve its permittivity.", "r²SCAN+rVV10": 27.1, "r²SCAN": 28.7, "PBEsol": 28.4, "LDA": 26.4, "HSE06": 28.0}, {"member": "n = 2 (Hf26Al4Ti2O62)", "note": "In every method the tetragonal cell has distorted with the cell's own period, and only 31 to 41% of the Hf and Zr that could have eight bonds keep them. That can halve its permittivity.", "r²SCAN+rVV10": 25.9, "r²SCAN": 27.1, "PBEsol": 28.2, "LDA": 25.8, "HSE06": 26.6}], "agreement": {"margin": 0.6, "all methods": {"on_each_member's_sign": {"agree": 3, "disagree": 0}, "on_each_pair's_order": {"agree": 2, "disagree": 0, "too_close_to_tell": 1}}, "r²SCAN against r²SCAN+rVV10": {"on_each_member's_sign": {"agree": 3, "disagree": 0}, "on_each_pair's_order": {"agree": 3, "disagree": 0}, "mean_difference": 15.1, "mean_absolute_difference_as_percent_of_the_mean_size": 34.2, "mean_absolute_difference_in_changes_between_members_as_percent_of_their_mean_size": 76.9}, "PBEsol against r²SCAN+rVV10": {"on_each_member's_sign": {"agree": 3, "disagree": 0}, "on_each_pair's_order": {"agree": 2, "disagree": 0, "too_close_to_tell": 1}, "mean_difference": 3.13, "mean_absolute_difference_as_percent_of_the_mean_size": 7.1, "mean_absolute_difference_in_changes_between_members_as_percent_of_their_mean_size": 8.4}, "LDA against r²SCAN+rVV10": {"on_each_member's_sign": {"agree": 3, "disagree": 0}, "on_each_pair's_order": {"agree": 2, "disagree": 0, "too_close_to_tell": 1}, "mean_difference": -8.07, "mean_absolute_difference_as_percent_of_the_mean_size": 18.3, "mean_absolute_difference_in_changes_between_members_as_percent_of_their_mean_size": 43.4}, "HSE06 against r²SCAN+rVV10": {"on_each_member's_sign": {"agree": 3, "disagree": 0}, "on_each_pair's_order": {"agree": 3, "disagree": 0}, "mean_difference": 1.1, "mean_absolute_difference_as_percent_of_the_mean_size": 2.5, "mean_absolute_difference_in_changes_between_members_as_percent_of_their_mean_size": 1.9}}}, {"quantity": "the monoclinic phase's mean static permittivity", "methods_and_checks": ["DFT, for one domain at 0 K, from structures that the learned potential PET-MAD proposed. Each functional has its own relaxations. Against measurements, the static permittivity of stress-free cells in r²SCAN+rVV10 had errors of −31 to +145% (8 values) in HfO2 and its alloys and −11 to +27% (6 values) in ZrO2 and its alloys."], "members": [{"member": "n = 0 (Hf32O64)", "r²SCAN+rVV10": 17.3, "r²SCAN": 17.6, "PBEsol": 18.2, "LDA": 17.5, "HSE06": 17.0}, {"member": "n = 1 (Hf29Al2TiO63)", "r²SCAN+rVV10": 17.9, "r²SCAN": 18.3, "PBEsol": 18.7, "LDA": 17.8, "HSE06": 17.7}, {"member": "n = 2 (Hf26Al4Ti2O62)", "r²SCAN+rVV10": 17.5, "r²SCAN": 18.0, "PBEsol": 18.3, "LDA": 17.4, "HSE06": 17.6}], "agreement": {"margin": 0.2, "all methods": {"on_each_member's_sign": {"agree": 3, "disagree": 0}, "on_each_pair's_order": {"agree": 1, "disagree": 0, "too_close_to_tell": 2}}, "r²SCAN against r²SCAN+rVV10": {"on_each_member's_sign": {"agree": 3, "disagree": 0}, "on_each_pair's_order": {"agree": 2, "disagree": 0, "too_close_to_tell": 1}, "mean_difference": 0.4, "mean_absolute_difference_as_percent_of_the_mean_size": 2.3, "mean_absolute_difference_in_changes_between_members_as_percent_of_their_mean_size": 33.3}, "PBEsol against r²SCAN+rVV10": {"on_each_member's_sign": {"agree": 3, "disagree": 0}, "on_each_pair's_order": {"agree": 2, "disagree": 0, "too_close_to_tell": 1}, "mean_difference": 0.833, "mean_absolute_difference_as_percent_of_the_mean_size": 4.7, "mean_absolute_difference_in_changes_between_members_as_percent_of_their_mean_size": 16.7}, "LDA against r²SCAN+rVV10": {"on_each_member's_sign": {"agree": 3, "disagree": 0}, "on_each_pair's_order": {"agree": 2, "disagree": 0, "too_close_to_tell": 1}, "mean_difference": 0.0, "mean_absolute_difference_as_percent_of_the_mean_size": 0.8, "mean_absolute_difference_in_changes_between_members_as_percent_of_their_mean_size": 50.0}, "HSE06 against r²SCAN+rVV10": {"on_each_member's_sign": {"agree": 3, "disagree": 0}, "on_each_pair's_order": {"agree": 1, "disagree": 0, "too_close_to_tell": 2}, "mean_difference": -0.133, "mean_absolute_difference_as_percent_of_the_mean_size": 1.1, "mean_absolute_difference_in_changes_between_members_as_percent_of_their_mean_size": 66.7}}}]}